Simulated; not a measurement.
{"formula": "Sc4Ru3Al", "space_group": "R-3m", "property": "surface energy and work function", "of": {"face": "(0 1 -1 2)", "terminations": ["half a plane of RuAl, with 2 Sc at 0.93 Å beneath it as cut", "half a plane of RuAl, with 2 Sc at 0.93 Å beneath it as cut"]}, "method": {"name": "r²SCAN on a slab", "program": "dft", "known_error": "In our r²SCAN tests, work functions were 0.2 eV too low on average and up to 0.7 (37 faces of 16 crystals), and five elements' mean surface energies within 21% of measurement; compounds' are untested."}, "notes": ["The surface stress is rough: in our test on one face of a metal, it went from 0.8 to 1.9 N/m with the mesh and the thickness.", "The cut leaves half of one plane on each side, and a face that ends in a whole plane can have very different values.", "The cut breaks 22.1 Sc–Ru (2.69 to 2.86 Å), 16.5 Sc–Sc (3.13 to 3.38 Å), 11.0 Sc–Al (2.84 to 2.90 Å) and 8.3 Ru–Al (3.19 Å) bonds per nm², for the two new faces together.", "The slab's two sides end in the same planes, but their atoms may lie differently, so its energy and stress are their means, and any pair of numbers has one for each.", "The slab is bare and stoichiometric. A learned potential (PET-OMat) chose its cut and starting positions, from which r²SCAN relaxed it, with its middle held. A reconstruction may have been missed, and no other thickness was tried."], "caution": "The crystal's structure or ground state is in some doubt; see the notes after the results.", "values": {"mean_surface_energy_J_per_m2": 1.98, "work_function_eV": [3.6, 3.6], "mean_tensile_surface_stress_averaged_over_directions_N_per_m": 2.6, "outer_atoms_move_out_from_slab_middle_A": [{"Ru": -0.4, "Al": -0.32}, {"Ru": -0.39, "Al": -0.31}]}, "structure": {"cell": {"a": 4.569, "c": 22.464}, "sites": [["Sc", "6c", 0, 0, 0.1197], ["Sc", "6c", 0, 0, 0.371], ["Ru", "3a", 0, 0, 0], ["Ru", "6c", 0, 0, 0.2468], ["Al", "3b", 0, 0, 0.5]], "relaxed_in": "r²SCAN", "starting_structure": "a guess, made by putting other elements into another crystal's structure, and relaxing or resizing it with learned potentials", "slab": {"atoms": 48, "thickness_A": 11.2, "surface_cell": {"a": 7.94, "b": 9.14, "gamma": 90.0}}}, "ground_state": {"method": "r²SCAN", "program": "dft", "energy_above_hull_meV_per_atom": 3, "magnetic_order": "none"}, "notes_on_the_results": {"notes": ["Another cut of this face gives 2.07 J/m², as the mean of its two sides.", "Another cut of this face gives 2.01 J/m².", "The remaining notes are on the crystal's structure and ground state.", "Learned potentials relaxed some other structures of this formula and put them higher, and DFT didn't calculate them, so one may still be lower."]}, "run_times": {"this_property": ["The learned potential PET-OMat, first guess at the structure, which DFT may not use (8 atoms): 7 s on 4 vCPUs (AMD EPYC).", "The learned potential PET-OMat, screening and relaxations of candidate slabs, 3 runs (at most 112 atoms): from 40 s (1 face) to 4.2 min (14 faces) on 16 vCPUs (AMD EPYC), summing to 5.7 min.", "r²SCAN relaxation in a fixed cell, 7 runs (cell with vacuum): from 19 s (16 atoms, 64 k-points, 5 steps) to 6.0 min (48 atoms, 20 k-points, 12 steps) on 16 vCPUs (Intel Xeon), summing to 14 min.", "r²SCAN single point, 10 runs: from 41 s (24 atoms, 84 k-points, cell with vacuum) to 2.9 min (48 atoms, 42 k-points, cell with vacuum) on 16 vCPUs (Intel Xeon), summing to 13 min.", "r²SCAN single point, 3 runs: from 41 s (16 atoms, 144 k-points, cell with vacuum) to 1.8 min (8 atoms, 1,428 k-points) on 4 vCPUs (Intel Xeon), summing to 3.4 min.", "Together these used 9.0 vCPU-hours.", "These runs were for 7 cuts of its faces together."]}}